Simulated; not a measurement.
{"formula": "La3Ni2B2N3", "space_group": "I4/mmm", "property": "Raman spectrum", "method": {"name": "harmonic modes at Γ, from force constants by perturbation theory in r²SCAN", "program": "The DFT code, with our own scripts for the modes and their symmetries", "known_error": "In our tests on 8 metals, half of 23 measured Raman lines were met within 2.1%, but three were 13 to 15% off."}, "notes": ["Only a few kinds of bond are examined in naming a mode's motion, so it may also stretch others.", "The lines' areas aren't calculated.", "The k-points can move a metal's low modes far: in our tests a denser mesh raised one by half in one metal, and made a large imaginary one real in another."], "caution": "Some of these results are doubtful; see the notes after them.", "values": {"lines_allowed_by_symmetry": 8, "strongest_line_cm-1": null, "strongest_line_percent_of_area": null, "strongest_line_efficiency_1e-9_per_cm_per_sr": null, "total_efficiency_1e-9_per_cm_per_sr": null, "lines": [{"frequency_cm-1": 99, "symmetry": "Eg", "kinetic_energy_and_motion": "La 94%"}, {"frequency_cm-1": 131, "symmetry": "A1g", "kinetic_energy_and_motion": "La 99%"}, {"frequency_cm-1": 192, "symmetry": "B1g", "kinetic_energy_and_motion": "Ni 100%"}, {"frequency_cm-1": 205, "symmetry": "Eg", "kinetic_energy_and_motion": "Ni 90%"}, {"frequency_cm-1": 322, "symmetry": "Eg", "kinetic_energy_and_motion": "N 81%; shifts BN groups"}, {"frequency_cm-1": 381, "symmetry": "A1g", "kinetic_energy_and_motion": "N 51%, B 48%; shifts BN groups"}, {"frequency_cm-1": 496, "symmetry": "Eg", "kinetic_energy_and_motion": "B 92%; turns BN groups"}, {"frequency_cm-1": 1003, "symmetry": "A1g", "kinetic_energy_and_motion": "B 52%, N 48%; stretches B–N"}], "optical_modes_by_where_symmetry_allows_them": {"Raman": "3A1g + B1g + 4Eg", "infrared": "5A2u + 5Eu"}}, "structure": {"cell": {"a": 3.761, "c": 19.882}, "sites": [["La", "2a", 0, 0, 0], ["La", "4e", 0, 0, 0.3691], ["Ni", "4d", 0, 0.5, 0.25], ["B", "4e", 0, 0, 0.2006], ["N", "2b", 0, 0, 0.5], ["N", "4e", 0, 0, 0.1279]], "relaxed_in": "r²SCAN", "starting_structure": "a measured one from the Crystallography Open Database"}, "ground_state": {"method": "r²SCAN", "program": "dft", "energy_above_hull_meV_per_atom": 14, "magnetic_order": "none"}, "notes_on_the_results": {"notes": ["In r²SCAN the crystal has no gap, so any laser would be in resonance.", "A separate calculation of its harmonic spectrum, by frozen waves, found no imaginary mode at its own wavevectors."]}, "run_times": {"this_property": ["r²SCAN DFPT Γ-point phonons with their ground state (10 atoms, 675 k-points): 26 min on 16 vCPUs (AMD EPYC)."]}}